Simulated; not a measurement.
{"formula": "CsMnCl4", "space_group": "C2/m", "property": "magnetic ordering temperature, exchange couplings and magnons", "method": {"name": "r²SCAN+U+rVV10 (U = 1.7 eV on Mn) fit to collinear orders' energies, with a classical Monte Carlo", "program": "The DFT code and UppASD 6.0.2", "known_error": "On oxides and fluorides with a U it was mostly too low, and came within a quarter of the measured ordering temperature for 7 of 9 in our first test but only 1 of 11 in a second, where it gave 0.1 to 2 times the measured one, and it was far too high for a ferromagnetic iodide."}, "notes": ["These values belong to the calculated collinear order, which may well not be the real one, and another order would have others.", "The couplings are from the energies of collinear orders, with the relaxed crystal held. 14 runs were made, in cells of up to 24 atoms. The k-meshes have 12 to 30 points.", "The Curie–Weiss temperature is much rougher than an ordering temperature, and can have the wrong sign where couplings compete.", "With the same couplings, quantum spins S would have mean-field and Curie–Weiss temperatures (S + 1)/S times as large as these classical ones.", "With a U the couplings and magnons may still be too strong. Classical spins order too low, which can hide that in the temperature.", "The remaining notes are on the crystal's structure and ground state.", "In our tests on five chlorides and bromides, the gap in r²SCAN with a U was up to 1.5 eV too narrow.", "r²SCAN+U+rVV10 can choose the wrong magnetic order, or give one to a crystal that really has none."], "caution": "Some of these results are doubtful; see the notes after them.", "values": {"neel_temperature_K": null}, "structure": {"cell": {"a": 12.384, "b": 6.802, "c": 9.014, "beta": 110.59}, "sites": [["Cs", "4i", 0.172, 0, 0.7472], ["Mn", "4i", 0.489, 0, 0.7974], ["Cl", "4g", 0, 0.2693, 0], ["Cl", "4i", 0.3137, 0, 0.1667], ["Cl", "8j", 0.0948, 0.2641, 0.377]], "relaxed_in": "r²SCAN+U+rVV10 (U = 1.7 eV on Mn)", "starting_structure": "a calculated one from the Alexandria database"}, "ground_state": {"method": "r²SCAN+U+rVV10", "program": "dft", "energy_above_hull_meV_per_atom": 91, "magnetic_order": "antiferromagnetic"}, "notes_on_the_results": {"notes": ["The fit is too poor for any of the figures below to be given as a value. Such a misfit comes from couplings of more than two spins, from orbitals that are filled differently in different orders, or from longer couplings than could be fitted.", "They are fitted to E = −Σ J e·e over pairs of unit vectors, so a positive J favours parallel spins. There are 6 couplings, out to 7.3 Å, which take in those of longer bonds. Of the couplings, 3 are too small to tell from none, and taken as none. The fit misses the energies by 0.45 meV per spin, where those energies span 7.0 meV per spin. The spins are Mn 4.0 μB, by the orders' net moments.", "The chief couplings in meV, each with the first atom's number of such neighbours and how their spins lie: Mn–Mn −4.98 (1 at 3.57 Å, opposed), −0.92 (2 at 6.80 Å, opposed), +0.45 (2 at 7.28 Å, half opposed).", "All of one atom's couplings add up to: Mn +6.83 meV. In such a sum each counts as positive where it favours this order. In the model, parallel spins lie 6.4 meV per spin above this order, with the structure held.", "Cooled in UppASD, the model ends in a spiral or canted state, 0.03 meV per spin below this order. That gain is 0.8% of the cooled state's energy. In that state the Mn–Mn pairs at 7.28 Å that are opposed in this order have a mean cosine of +0.15, and the Mn–Mn pairs at 7.28 Å that are parallel in this order have a mean cosine of +0.11. The gain is under twice what the fit misses its own energies by, so it doesn't show which state is really lower.", "In a classical Monte Carlo (UppASD) the cooled state orders at 2.1 K, against 27 K in mean field. That state isn't the collinear order that was calculated, but is nearly level with it and has no net moment either. In one direction its order has next to no stiffness, since its layers or chains are hardly coupled or since couplings cancel, and a lone layer or chain of such spins never quite orders. So the Monte Carlo's figure is only an estimate: the temperature at which the order spreads across the finite sample that was simulated, or across one of its layers. Whether and where the real crystal orders would depend on its anisotropy and on quantum fluctuations, which are left out. The Curie–Weiss temperature is −23 K for these classical spins.", "The remaining notes are on the crystal's structure and ground state.", "Another structure of this formula, one built by analogy with a form of CsFeCl₄, in space group Pnma, lies 18 meV per atom below the crystal."]}, "run_times": {"this_property": ["r²SCAN+U+rVV10 single point, 12 runs (24 atoms, spin-polarised): from 9 s (15 k-points) to 24 s (18 k-points) on 16 vCPUs (Intel Xeon), summing to 3.0 min.", "r²SCAN+U+rVV10 single point, 2 runs (12 atoms, 30 k-points, spin-polarised): 23 to 33 s each on 4 vCPUs (Intel Xeon).", "UppASD, classical Heisenberg Monte Carlo temperature scan with the model's ground state (4 spins and 10 couplings per cell, supercells of some thousands of spins): 2.2 min on 16 vCPUs (AMD EPYC).", "Together these used 87 vCPU-minutes."]}}